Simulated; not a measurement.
{"material": "amorphous B₃₀Si₂₆Mg₂₄P₂₀ oxide", "family": "silicate glasses and oxynitrides", "design": {"base": "Si", "second": "B", "second_percent": 30, "third": "P", "third_percent": 20, "fourth": "Mg", "fourth_percent": 24, "nitrogen": 0}, "nominal_atomic_percent": {"B": 11.07, "Mg": 8.86, "O": 63.1, "P": 7.38, "Si": 9.59}, "method": "One cell of this glass, which learned potentials quenched from the melt and DFT then relaxed. One cell's values scatter about the glass's. Springs kept the hot anions from pairing. So fast a quench leaves more disorder than a real glass has, and the composition may really crystallise or unmix. VASP then calculated the cells in r²SCAN+rVV10 at one k-point, without spin. A cell counts as relaxed if no force is over 0.15 eV/Å. A learned potential proposes how the ions follow a strain or a field, and directions in which it slides are pinned. That can leave one cell's modulus a fifth too high. The moduli are Voigt's averages, an upper bound. Neighbours are counted within 1.32 times the cation's usual distance to its three nearest anions, and their means are over the cations. The mean bond length averages each kind of bond's median. The formation energy is from the elements' crystals and molecules, whose runs had their own cutoff and k-meshes, with no correction. The electrons' responses are plain r²SCAN's. The spectrum is of independent electrons on a finer mesh, with the empty bands raised by HSE06's shift. Tauc's line is fitted where α is 30,000 to 200,000 per cm, and no gap is given where it ends well below the cells' lowest transitions. The index is at 633 nm, from ε∞ in a finite field, with that spectrum's dispersion.", "check_against_measurements": {"summary": "Against measurements on dense films and bulk glasses of oxides and oxynitrides, this method's mean error, and its root-mean-square error in a change, were: density 1% low and 5% (45 cases); Young's modulus 18% low and 21% (29 cases); index 1% high and 3% (34 cases); dielectric constant κ 3% low and 37% (76 cases); Tauc gap 13% low and 23% (31 cases, and 1 with no value). Over amorphous materials of all sorts, they were 1% high and 2% for 50 bond lengths, and 1% high and 13% for 53 coordination numbers. No formation energy or thermal conductivity was compared.", "properties": {"density": {"bar": "met", "least_change_taken_as_resolved": "12%"}, "Young's modulus": {"bar": "missed, with an error in a change of 21% (23% among films), against a bar of 11% and 64% for predicting no change", "least_change_taken_as_resolved": "26%"}, "refractive index": {"bar": "missed, with an error in a change of 4.1% among films, against a bar of 3.5% and 19% for predicting no change", "least_change_taken_as_resolved": "7%"}, "dielectric constant κ": {"bar": "missed, with an error in a change of 37% (45% among films), against a bar of 15% and 90% for predicting no change", "least_change_taken_as_resolved": "57%"}, "Tauc gap": {"bar": "missed, with an error in a change of 23%, against a bar of 9% and 39% for predicting no change", "least_change_taken_as_resolved": "26%"}, "mean bond length": {"bar": "missed, with an error in a change of 2.7% among films, against a bar of 2% and 22% for predicting no change", "least_change_taken_as_resolved": "4%"}, "mean coordination number": {"bar": "missed, with an error in a change of 13% (15% among films), against a bar of 10% and 69% for predicting no change", "least_change_taken_as_resolved": "17%"}}}, "atoms_in_the_cell": {"B": 11, "Mg": 9, "O": 63, "P": 7, "Si": 10}, "density_g_per_cm3": 2.261, "youngs_modulus_gpa": 57.814, "mean_coordination": 4.0, "mean_bond_length_angstrom": 1.686, "formation_energy_ev_per_atom": -2.719, "static_dielectric_constant": 4.425, "refractive_index": 1.486, "tauc_gap_ev": 7.26, "bulk_modulus_gpa": 39.803, "shear_modulus_gpa": 22.98, "electronic_dielectric_constant": 2.183, "hse06_gap_between_levels_at_gamma_ev": 6.247, "failures": [], "structure_from_the_learned_potential": {"cubic_cell_side_angstrom": 11.043, "positions_angstrom": {"B": [[7.342, 3.98, 3.468], [5.883, 2.335, 4.106], [9.878, 10.324, 1.479], [4.699, 0.895, 5.219], [0.45, 4.467, 10.339], [9.647, 1.036, 7.172], [1.484, 6.484, 6.717], [8.96, 8.057, 1.625], [3.411, 7.194, 8.296], [9.317, 3.364, 4.72], [5.002, 8.133, 4.359]], "Mg": [[5.475, 6.643, 9.74], [4.079, 7.232, 1.702], [7.052, 8.927, 3.467], [5.86, 8.124, 7.11], [3.018, 10.716, 1.37], [10.909, 2.034, 2.593], [1.232, 5.638, 2.072], [3.482, 3.621, 4.611], [8.274, 0.773, 3.375]], "O": [[4.891, 9.544, 7.948], [9.331, 9.229, 2.191], [10.722, 3.543, 9.766], [3.624, 5.549, 4.866], [2.405, 6.852, 3.09], [0.588, 5.456, 6.946], [1.551, 6.93, 5.412], [9.818, 0.466, 2.058], [2.012, 1.396, 1.3], [3.066, 8.717, 0.946], [5.201, 0.609, 6.418], [2.875, 5.77, 0.83], [5.879, 6.481, 0.7], [2.163, 7.03, 7.725], [9.514, 7.625, 0.468], [0.94, 1.268, 9.292], [10.942, 5.245, 0.281], [4.258, 5.022, 9.866], [5.329, 3.218, 4.906], [7.886, 7.419, 2.23], [3.257, 3.32, 0.346], [10.396, 10.051, 0.208], [1.109, 1.229, 3.927], [6.932, 10.579, 2.291], [10.306, 5.653, 2.516], [9.692, 8.434, 9.093], [2.793, 10.448, 3.261], [8.395, 5.301, 0.799], [0.853, 3.118, 7.442], [7.891, 10.185, 9.301], [7.011, 7.615, 8.96], [8.19, 10.119, 4.556], [3.55, 2.895, 2.791], [7.97, 8.864, 7.025], [6.748, 5.002, 2.772], [7.0, 0.933, 0.197], [3.317, 1.128, 5.061], [0.898, 8.057, 10.443], [3.235, 0.64, 8.171], [5.922, 9.932, 11.024], [6.049, 8.318, 5.171], [9.588, 1.954, 8.176], [1.758, 4.662, 9.938], [6.969, 2.637, 3.258], [8.34, 4.258, 4.356], [4.743, 0.564, 1.427], [9.715, 3.341, 1.553], [9.527, 2.176, 4.183], [2.363, 10.26, 10.215], [1.686, 10.333, 5.428], [10.296, 9.413, 6.094], [3.397, 7.742, 9.599], [1.141, 10.021, 7.95], [5.751, 0.764, 8.936], [1.316, 3.644, 2.002], [10.123, 3.869, 5.798], [10.903, 0.803, 6.644], [5.56, 0.984, 4.153], [4.583, 6.799, 7.835], [5.207, 8.085, 3.026], [3.704, 8.03, 4.919], [8.578, 0.331, 6.784], [1.549, 3.867, 5.167]], "P": [[2.194, 0.282, 4.299], [9.773, 4.817, 1.372], [0.542, 4.046, 6.236], [3.118, 4.752, 10.763], [2.855, 6.786, 4.544], [6.082, 0.001, 1.134], [2.541, 2.754, 1.702]], "Si": [[4.734, 0.053, 7.86], [6.673, 10.985, 9.934], [7.126, 6.05, 1.596], [10.417, 8.578, 10.538], [0.49, 10.353, 6.499], [8.728, 9.924, 6.021], [2.419, 8.636, 10.544], [8.135, 8.695, 8.668], [0.02, 2.419, 8.664], [1.933, 0.053, 8.892]]}}, "structure_relaxed_by_dft": {"cubic_cell_side_angstrom": 11.063, "positions_angstrom": {"B": [[7.361, 3.983, 3.476], [5.885, 2.334, 4.11], [9.891, 10.351, 1.478], [4.696, 0.866, 5.216], [0.454, 4.478, 10.373], [9.654, 1.035, 7.19], [1.499, 6.484, 6.726], [8.971, 8.08, 1.624], [3.433, 7.204, 8.314], [9.347, 3.366, 4.728], [5.007, 8.158, 4.372]], "Mg": [[5.51, 6.624, 9.746], [4.088, 7.249, 1.699], [7.052, 8.964, 3.473], [5.882, 8.132, 7.126], [3.024, 10.734, 1.372], [10.925, 2.045, 2.598], [1.237, 5.658, 2.09], [3.486, 3.642, 4.622], [8.307, 0.776, 3.381]], "O": [[4.908, 9.546, 7.973], [9.337, 9.257, 2.191], [10.753, 3.547, 9.795], [3.631, 5.574, 4.809], [2.391, 6.905, 3.089], [0.598, 5.454, 6.956], [1.566, 6.926, 5.417], [9.837, 0.478, 2.056], [2.042, 1.401, 1.296], [3.071, 8.739, 0.948], [5.202, 0.58, 6.414], [2.878, 5.788, 0.851], [5.889, 6.489, 0.702], [2.192, 7.016, 7.729], [9.532, 7.648, 0.468], [0.954, 1.271, 9.306], [10.956, 5.26, 0.292], [4.261, 5.044, 9.911], [5.329, 3.222, 4.908], [7.893, 7.439, 2.229], [3.269, 3.346, 0.375], [10.408, 10.07, 0.206], [1.113, 1.229, 3.917], [6.949, 10.609, 2.288], [10.329, 5.677, 2.526], [9.714, 8.46, 9.103], [2.784, 10.459, 3.259], [8.422, 5.331, 0.809], [0.832, 3.117, 7.458], [7.9, 10.192, 9.323], [7.034, 7.617, 8.985], [8.196, 10.148, 4.56], [3.544, 2.897, 2.811], [7.974, 8.879, 7.04], [6.775, 5.008, 2.774], [6.997, 0.923, 0.189], [3.312, 1.096, 5.062], [0.9, 8.078, 10.462], [3.239, 0.622, 8.163], [5.93, 9.94, 11.052], [6.048, 8.383, 5.186], [9.605, 1.946, 8.204], [1.769, 4.668, 9.985], [6.982, 2.637, 3.27], [8.36, 4.259, 4.368], [4.755, 0.551, 1.429], [9.731, 3.368, 1.579], [9.556, 2.177, 4.186], [2.364, 10.276, 10.222], [1.663, 10.354, 5.419], [10.298, 9.43, 6.104], [3.398, 7.76, 9.615], [1.133, 10.043, 7.952], [5.748, 0.755, 8.947], [1.322, 3.647, 2.005], [10.167, 3.883, 5.791], [10.91, 0.805, 6.646], [5.558, 0.982, 4.152], [4.615, 6.809, 7.863], [5.218, 8.088, 3.035], [3.705, 8.045, 4.931], [8.585, 0.324, 6.804], [1.577, 3.865, 5.207]], "P": [[2.184, 0.274, 4.297], [9.796, 4.839, 1.385], [0.554, 4.047, 6.256], [3.123, 4.771, 10.801], [2.855, 6.814, 4.532], [6.092, 11.061, 1.133], [2.548, 2.759, 1.712]], "Si": [[4.741, 0.037, 7.863], [6.672, 10.99, 9.943], [7.142, 6.062, 1.598], [10.436, 8.597, 10.55], [0.476, 10.375, 6.502], [8.728, 9.94, 6.032], [2.426, 8.654, 10.561], [8.151, 8.703, 8.682], [0.016, 2.419, 8.694], [1.935, 0.05, 8.895]]}}, "run_times": ["melt and quench on the learned potential PET-MAD-S 1.6 (with VASP's single points, to correct its pressure), 6 runs (96 to 100 atoms): 7,151 to 9,500 s each on 4 vCPUs (AMD EPYC).", "r²SCAN+rVV10 relaxation in VASP, 6 runs (96 to 100 atoms): 223 to 1,225 s each on 16 vCPUs (AMD EPYC).", "r²SCAN response to a field in VASP, 4 runs (96 to 100 atoms): 1,282 to 2,221 s each on 16 vCPUs (AMD EPYC).", "r²SCAN response to a field in VASP (again, by damped steps, as the Born charges had missed their sum rule), 2 runs (100 atoms): 1,286 to 2,002 s each on 16 vCPUs (AMD EPYC).", "r²SCAN+rVV10 force constants in VASP, 4 runs (96 to 100 atoms): 493 to 678 s each on 16 vCPUs (AMD EPYC).", "r²SCAN+rVV10 elastic constants in VASP, 6 runs (96 to 100 atoms): 718 to 1,944 s each on 16 vCPUs (AMD EPYC).", "HSE06 levels in VASP, 4 runs (96 to 100 atoms): 91 to 187 s each on 16 vCPUs (AMD EPYC, Intel Xeon).", "r²SCAN optical spectrum in VASP, 4 runs (96 to 100 atoms): 372 to 898 s each on 16 vCPUs (AMD EPYC, Intel Xeon)."]}